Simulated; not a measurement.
{"formula": "Ni6GaAl5", "space_group": "Cmmm", "property": "relaxed structure and formation energy", "method": {"name": "r²SCAN", "program": "dft", "known_error": "On alloys and other crystals with few anions or none in our tests, it missed measured formation enthalpies by 0.05 eV per atom and volumes by 1.5% on average. Its competing phases and elements may have used any of our builds. Put on one zero, their energies agreed within 0.13 meV per atom in nine of ten, but about one magnetic run in fifty ended in another state."}, "notes": ["A learned potential took the relaxation's first steps, and DFT finished it. No distortion of lower symmetry was looked for, except any that an order of spins or orbitals brings, so the crystal may be unstable against one.", "The hull is built from a list of measured and predicted phases of these elements, in the same method. Most of those were relaxed by a learned potential and then loosely by DFT, which in a few left the potential's cell as it was.", "In our tests the cohesive energies of 22 transition metals missed by 0.4 eV per atom on average, and a compound carries its elements' errors in proportion.", "The states at the Fermi level are averaged over about 0.1 eV.", "A label such as Ni1 counts that element's sites, in the structure's order.", "The formation energy is relative to ferromagnetic fcc Ni, α-Ga and fcc Al.", "Our list of phases has no other structure of this formula, so none was compared."], "values": {"formation_energy_eV_per_atom": -0.625, "energy_above_hull_meV_per_atom": 5, "cohesive_energy_eV_per_atom": 4.69, "band_gap_eV": 0.0, "states_at_fermi_level_per_eV_per_atom": 0.39, "unenhanced_sommerfeld_coefficient_mJ_per_K2_per_mol_of_atoms": 0.92, "density_g_per_cm3": 6.55, "volume_Å3_per_atom": 11.76, "magnetic_order": "none", "dimensions_of_bonding": 3, "is_polar": false, "nearest_neighbours_Å": {"Ni–Al": 2.47, "Ni–Ga": 2.48}, "neighbours": {"Ni1": "6 Al (4 at 2.48 and 2 at 2.49 Å), 2 Ga at 2.48 Å and 6 Ni (1 at 2.85 and 5 at 2.87 Å)", "Ni2": "7 Al (1 at 2.47 and 6 at 2.48 Å), 1 Ga at 2.48 Å and 6 Ni (3 at 2.86 and 3 at 2.87 Å)", "Ga": "8 Ni at 2.48 Å and 6 Al (2 at 2.86 and 4 at 2.87 Å)", "Al1": "8 Ni at 2.48 Å, 2 Ga at 2.86 Å and 4 Al at 2.87 Å", "Al2": "8 Ni (2 at 2.47, 4 at 2.48 and 2 at 2.49 Å), 4 Al (2 at 2.85 and 2 at 2.86 Å) and 2 Ga at 2.87 Å", "Al3": "8 Ni at 2.48 Å and 6 Al (4 at 2.86 and 2 at 2.87 Å)"}, "lowest_mixture_of_other_formulas": [{"formula": "NiAl", "space_group": "Pm-3m", "share_of_atoms": 0.833, "formation_energy_eV_per_atom": -0.676, "structure_is_from": "the Materials Project"}, {"formula": "NiGa", "space_group": "P6/mmm", "share_of_atoms": 0.167, "formation_energy_eV_per_atom": -0.402, "structure_is_by_analogy": true}], "energy_above_that_mixture_meV_per_atom": 5}, "structure": {"cell": {"a": 4.053, "b": 12.16, "c": 5.727}, "sites": [["Ni", "4k", 0, 0, 0.2508], ["Ni", "8n", 0, 0.3332, 0.2503], ["Ga", "2b", 0.5, 0, 0], ["Al", "2c", 0.5, 0, 0.5], ["Al", "4i", 0, 0.1674, 0], ["Al", "4j", 0, 0.167, 0.5]], "relaxed_in": "r²SCAN", "before_relaxation": {"source": "a calculated one from the Alexandria database", "space_group": "Cmmm", "cell": {"a": 4.062, "b": 12.188, "c": 5.876}, "sites": [["Ni", "4k", 0, 0, 0.2518], ["Ni", "8n", 0, 0.3328, 0.2508], ["Ga", "2b", 0.5, 0, 0], ["Al", "2c", 0.5, 0, 0.5], ["Al", "4i", 0, 0.1673, 0], ["Al", "4j", 0, 0.1669, 0.5]]}}, "notes_on_the_results": {"notes": ["The NiGa in the mixture lies 41 meV per atom below a measured form, which is in space group Pm-3m (COD 1523760).", "The relaxed crystal is itself among the listed phases, one from Alexandria.", "No lower state came from starting with parallel spins."]}, "run_times": {"relaxation_and_ground_state": ["The learned potential PET-OMat, first guess at the structure, which DFT may not use (12 atoms): 11 s on 4 vCPUs (AMD EPYC).", "r²SCAN single point, 5 runs (12 atoms): from 9 s (72 k-points, spin-polarised) to 23 s (576 k-points) on 4 vCPUs (AMD EPYC), summing to 75 s.", "r²SCAN relaxation (12 atoms, 270 k-points, 5 steps): 9 s on 16 vCPUs (AMD EPYC).", "r²SCAN single point with band energies (12 atoms, 320 k-points, bands at 261 k-points): 12 s on 16 vCPUs (AMD EPYC).", "Together these used 11 vCPU-minutes."]}}